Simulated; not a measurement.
{"formula": "Th6CCl15", "space_group": "Im-3m", "property": "Bader charges", "method": {"name": "r²SCAN+rVV10, with Bader's analysis of the density", "program": "our DFT code", "known_error": "In our tests on over 100 crystals, our DFT code's and VASP's mean charges of an element differed by 0.01 e in the median, and by about 0.3 e at most, in perchlorates, where our DFT code's match a calculation with all the electrons."}, "notes": ["A Bader charge is not an oxidation state: in a salt it's usually smaller, and in an alloy it also counts how the atoms share the space.", "Our own script averages the atoms' charges, and gives any maximum of the density on a bond between two like atoms of a non-metal or metalloid to those atoms.", "Electrons between the atoms, as in an electride, count as an atom's unless the density has a maximum there.", "The values leave out spin–orbit coupling.", "The remaining notes are on the crystal's structure and ground state.", "Without a U, r²SCAN+rVV10 can turn an insulating oxide or halide with moments into a metal.", "r²SCAN+rVV10 can give a metal moments that are too large, or that the real one lacks, and can choose the wrong order."], "caution": "The crystal's structure or ground state is in some doubt; see the notes after the results.", "values": {"mean_charges_e": {"Th": 2.16, "C": -2.37, "Cl": -0.71}, "mean_basin_volumes_Å3": {"Th": 21.9, "C": 18.0, "Cl": 32.1}}, "structure": {"cell": {"a": 10.837}, "sites": [["Th", "12e", 0.2414, 0, 0], ["C", "2a", 0, 0, 0], ["Cl", "6b", 0, 0.5, 0.5], ["Cl", "24h", 0, 0.255, 0.255]], "relaxed_in": "r²SCAN+rVV10", "starting_structure": "a calculated one from the Alexandria database"}, "ground_state": {"method": "r²SCAN+rVV10", "program": "our DFT code", "energy_above_hull_meV_per_atom": 49, "magnetic_order": "ferromagnetic", "kind_of_order_is_decided_in_this_method": false}, "notes_on_the_results": {"notes": ["The remaining notes are on the crystal's structure and ground state.", "The magnetic order is undecided, since a rougher run with opposed spins, which are slight within the atomic spheres, ended near or below parallel spins and wasn't followed up.", "The ground state's Fermi level lies less than 0.1 eV below a gap of about 0.5 eV, with 1 hole between them for every 22 atoms.", "Spin–orbit coupling takes the ground state's density of states at the Fermi level from 0.53 to 0.23 per eV per atom. So large a change may come from a sharp peak, and is then unreliable."]}, "run_times": {"this_property": ["Our DFT code, r²SCAN+rVV10 single point with Bader charges (22 atoms, 6×6×6 k-mesh, spin-polarised): 79 s on 16 vCPUs (Intel Xeon)."]}}